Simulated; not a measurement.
{"material": "amorphous As₁₉Te₅₉Se₂₂", "family": "selector and phase-change alloys", "design": {"base": "Te", "second": "Se", "second_percent": 22, "third": "As", "third_percent": 19, "fourth": null, "fourth_percent": 0}, "nominal_atomic_percent": {"As": 19.0, "Se": 22.0, "Te": 59.0}, "method": "One cell of this glass, which learned potentials quenched from the melt and DFT then relaxed. One cell's values scatter about the glass's. The melts were cooled under a load, which was chosen to bring six trial glasses near their measured densities. So fast a quench leaves more disorder than a real glass has, and the composition may really crystallise or unmix. VASP then calculated the cells in r²SCAN+rVV10 at one k-point, without spin. A cell counts as relaxed if no force is over 0.15 eV/Å. A learned potential proposes how the ions follow a strain or a field, and directions in which it slides are pinned. That can leave one cell's modulus a fifth too high. The moduli are Voigt's averages, an upper bound. Neighbours are counted within 0.4 Å of the sum of their covalent radii but not across four-membered rings, and their means are over the atoms. The mean bond length averages each kind of bond's median. The formation energy is from the elements' crystals and molecules, whose runs had their own cutoff and k-meshes, with no correction. The electrons' responses are plain r²SCAN's. The spectrum is of independent electrons on a finer mesh, with the empty bands raised by HSE06's shift. Tauc's line is fitted where α is 100,000 to 400,000 per cm. The index is at 1550 nm, from that spectrum alone. The index leaves out the defects' absorption, below the Tauc gap or under 0.25 eV in r²SCAN. A nearly gapless cell's index can be a fifth from the others'.", "check_against_measurements": {"summary": "Against measurements on chalcogenide films and glasses, this method's mean error, and its root-mean-square error in a change, were: density 3% low and 4% (32 cases, and 1 with no value); Young's modulus 14% low and 20% (32 cases); index 7% high and 11% (18 cases); dielectric constant κ 4% high and 24% (8 cases, and 2 with no value); Tauc gap 22% low and 29% (27 cases). Over amorphous materials of all sorts, they were 1% high and 2% for 50 bond lengths, and 1% high and 13% for 53 coordination numbers. Between like materials the Tauc gap did no better than predicting no change. There were too few cases to judge dielectric constant κ. No formation energy or thermal conductivity was compared.", "properties": {"density": {"bar": "met", "least_change_taken_as_resolved": "10%"}, "Young's modulus": {"bar": "missed, with an error in a change of 20%, against a bar of 13% and 44% for predicting no change", "least_change_taken_as_resolved": "22%"}, "refractive index": {"bar": "missed, with an error in a change of 11%, against a bar of 3.5% and 22% for predicting no change", "least_change_taken_as_resolved": "13%"}, "mean bond length": {"bar": "missed, with an error in a change of 2.7% among films, against a bar of 2% and 22% for predicting no change", "least_change_taken_as_resolved": "4%"}, "mean coordination number": {"bar": "missed, with an error in a change of 13% (15% among films), against a bar of 10% and 69% for predicting no change", "least_change_taken_as_resolved": "17%"}}, "failed": {"Tauc gap, between like materials": "an error in a change of 29%, against a bar of 9% and 24% for predicting no change"}}, "atoms_in_the_cell": {"As": 18, "Se": 21, "Te": 57}, "density_g_per_cm3": 5.286, "youngs_modulus_gpa": 16.971, "mean_coordination": 2.25, "mean_bond_length_angstrom": 2.65, "formation_energy_ev_per_atom": 0.087, "bulk_modulus_gpa": 14.621, "shear_modulus_gpa": 6.495, "failures": [], "structure_from_the_learned_potential": {"cubic_cell_side_angstrom": 14.642, "positions_angstrom": {"As": [[9.684, 13.228, 10.391], [7.511, 6.954, 6.055], [0.26, 4.23, 14.471], [4.85, 5.399, 11.377], [9.706, 1.472, 0.714], [2.526, 8.196, 11.704], [3.917, 11.375, 13.922], [11.752, 1.413, 13.856], [2.082, 9.078, 4.152], [8.102, 6.34, 12.665], [11.751, 4.398, 1.668], [14.203, 6.856, 9.968], [6.825, 3.355, 7.398], [1.889, 9.39, 7.816], [14.244, 2.784, 11.087], [7.279, 3.425, 9.896], [8.531, 11.012, 3.388], [6.482, 13.41, 7.371]], "Se": [[6.31, 6.868, 14.254], [3.77, 13.096, 12.376], [3.483, 7.65, 5.42], [9.567, 13.961, 1.73], [8.366, 9.289, 12.088], [4.576, 9.434, 11.49], [12.676, 7.063, 11.785], [0.635, 10.07, 5.854], [8.291, 0.334, 7.268], [8.095, 10.877, 5.734], [3.059, 6.416, 10.142], [1.161, 4.217, 12.214], [11.557, 11.666, 10.432], [6.899, 6.403, 10.453], [4.774, 9.324, 1.972], [5.386, 12.549, 0.823], [8.977, 3.956, 6.486], [11.234, 2.203, 2.446], [4.854, 3.384, 10.066], [5.427, 14.288, 9.378], [8.989, 7.593, 7.858]], "Te": [[6.366, 14.071, 3.72], [10.107, 10.957, 13.855], [1.487, 11.255, 0.852], [3.681, 11.315, 8.037], [12.286, 0.455, 5.535], [4.729, 0.256, 5.743], [7.188, 8.811, 2.692], [10.434, 9.275, 4.064], [7.972, 3.676, 13.096], [3.06, 7.166, 14.103], [14.033, 3.81, 3.984], [11.852, 12.776, 0.589], [12.136, 0.71, 8.308], [14.471, 0.72, 1.362], [5.382, 3.595, 14.19], [6.161, 5.184, 3.496], [0.295, 10.195, 9.746], [10.496, 6.769, 10.407], [1.459, 14.367, 8.116], [10.932, 1.083, 11.385], [10.576, 7.481, 0.228], [0.412, 6.87, 0.204], [1.724, 1.321, 10.369], [8.989, 14.568, 4.783], [1.381, 12.976, 4.817], [1.918, 0.641, 3.198], [14.037, 11.384, 13.637], [10.182, 9.99, 8.73], [13.695, 13.0, 8.913], [1.574, 4.697, 7.73], [5.436, 0.177, 14.231], [11.601, 4.059, 13.669], [2.527, 3.484, 1.073], [3.592, 11.202, 3.506], [13.978, 6.381, 4.719], [5.214, 9.191, 8.937], [11.688, 6.464, 6.359], [12.194, 8.929, 1.966], [10.711, 3.988, 10.226], [8.689, 13.094, 12.888], [7.873, 11.458, 9.367], [9.48, 5.694, 2.075], [13.096, 8.303, 8.054], [11.85, 12.358, 5.11], [5.98, 1.896, 1.789], [5.683, 5.762, 7.515], [13.572, 4.351, 8.911], [13.792, 12.18, 3.166], [2.753, 5.557, 2.952], [6.904, 9.403, 14.098], [8.152, 3.379, 4.083], [3.935, 3.78, 4.702], [5.926, 9.155, 5.735], [7.37, 0.79, 10.605], [1.845, 0.081, 14.101], [1.235, 2.686, 5.898], [0.114, 13.81, 12.18]]}}, "structure_relaxed_by_dft": {"cubic_cell_side_angstrom": 14.781, "positions_angstrom": {"As": [[9.991, 13.035, 10.316], [7.361, 6.937, 6.016], [0.435, 4.391, 14.638], [5.003, 5.519, 11.57], [9.73, 1.704, 0.8], [2.695, 8.306, 11.844], [3.979, 11.787, 13.918], [11.743, 1.466, 14.111], [2.0, 9.206, 4.264], [8.212, 6.397, 12.724], [11.926, 4.45, 1.806], [14.353, 7.174, 9.854], [6.781, 3.286, 7.429], [1.884, 9.289, 7.983], [14.745, 2.867, 11.3], [7.305, 3.336, 9.907], [8.849, 11.113, 3.45], [6.357, 13.577, 7.302]], "Se": [[6.586, 7.221, 14.315], [3.911, 13.397, 12.305], [3.406, 7.743, 5.476], [9.436, 14.261, 1.678], [8.942, 9.318, 12.159], [4.731, 9.613, 11.654], [12.797, 6.933, 11.715], [0.626, 10.123, 6.079], [8.158, 0.386, 7.214], [8.005, 11.004, 5.688], [3.225, 6.531, 10.288], [1.412, 4.453, 12.423], [11.624, 11.367, 10.5], [6.981, 6.54, 10.567], [5.014, 9.864, 1.827], [5.284, 13.049, 0.69], [8.896, 3.934, 6.463], [11.292, 2.29, 2.574], [4.93, 3.48, 10.262], [5.27, 14.569, 9.248], [8.866, 7.597, 7.979]], "Te": [[6.429, 14.158, 3.603], [10.301, 11.324, 14.13], [1.531, 11.382, 1.01], [3.54, 11.296, 8.305], [12.444, 0.258, 5.544], [4.714, 0.224, 5.577], [7.379, 9.107, 2.478], [10.549, 9.199, 4.245], [7.718, 3.87, 13.302], [3.202, 7.405, 14.289], [14.309, 3.667, 4.02], [11.781, 13.031, 0.971], [11.82, 0.18, 8.235], [14.468, 0.765, 1.811], [5.235, 4.052, 14.726], [6.433, 5.559, 3.444], [0.094, 9.921, 9.857], [10.728, 6.064, 10.52], [1.193, 0.081, 8.329], [10.418, 1.294, 11.807], [10.92, 7.614, 0.36], [0.568, 7.036, 0.223], [1.968, 1.268, 10.668], [8.962, 0.051, 4.759], [1.4, 12.97, 4.978], [2.047, 0.373, 3.243], [14.063, 11.427, 14.133], [10.077, 9.763, 8.604], [13.829, 13.172, 9.028], [1.901, 4.637, 7.665], [5.157, 0.456, 14.106], [11.801, 4.073, 13.945], [2.531, 3.635, 1.357], [3.63, 11.295, 3.634], [14.265, 6.217, 4.858], [5.305, 9.36, 9.134], [11.826, 6.226, 6.256], [12.484, 8.909, 2.324], [11.236, 3.384, 9.975], [8.915, 13.319, 12.816], [7.965, 11.581, 9.35], [9.648, 5.797, 1.994], [12.914, 8.209, 7.904], [11.937, 12.329, 5.149], [5.954, 1.927, 1.699], [5.651, 5.754, 7.59], [14.258, 4.045, 8.931], [14.152, 11.929, 3.346], [2.711, 5.896, 3.146], [7.363, 9.683, 14.015], [8.061, 3.344, 4.074], [4.226, 4.064, 4.57], [5.977, 9.221, 5.678], [7.275, 0.747, 10.537], [1.062, 0.546, 14.202], [1.704, 2.675, 5.712], [14.484, 13.643, 12.447]]}}, "run_times": ["melt and quench on a learned NEP in LAMMPS, and an anneal on PET-MAD-S 1.6, 6 runs (96 to 104 atoms): 662 to 1,360 s each on 4 vCPUs (AMD EPYC, Intel Xeon).", "r²SCAN+rVV10 relaxation in VASP, 6 runs (96 to 104 atoms): 973 to 2,459 s each on 16 vCPUs (AMD EPYC, Intel Xeon).", "r²SCAN response to a field in VASP, with no result, 2 runs: 77 to 7,388 s each on 16 vCPUs (AMD EPYC, Intel Xeon).", "r²SCAN+rVV10 elastic constants in VASP, 6 runs (96 to 104 atoms): 1,329 to 1,627 s each on 16 vCPUs (AMD EPYC).", "HSE06 levels in VASP, 4 runs (96 to 104 atoms): 134 to 234 s each on 16 vCPUs (AMD EPYC).", "r²SCAN optical spectrum in VASP, 4 runs (96 to 104 atoms): 464 to 785 s each on 16 vCPUs (AMD EPYC, Intel Xeon).", "r²SCAN response to a field in VASP, 2 runs (104 atoms): 4,182 to 5,688 s each on 16 vCPUs (AMD EPYC, Intel Xeon).", "r²SCAN+rVV10 force constants in VASP (104 atoms): 564 s on 16 vCPUs (Intel Xeon)."]}